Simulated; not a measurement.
{"formula": "SrYAlS4", "space_group": "P2_1/m", "property": "refractive index and optical absorption", "method": {"name": "r²SCAN by independent particles, moved to HSE06's gap, without excitons, local fields, phonons or spin–orbit coupling", "program": "dft", "known_error": "In our tests on 54 crystals with direct gaps over 1.2 eV, it missed the refractive index measured below the gap by 3% on average, while Abbe numbers were about a quarter too high, and absorption near the edge was often only half the measured."}, "notes": ["The onsets share the error of HSE06's gap. In our tests on 150 semiconductors to which it gave 1 to 4 eV, HSE06 missed the measured gap by 0.3 eV on average, and was up to about 1 eV too narrow in ionic ones.", "Coordinates of k are in the reciprocal axes of the conventional cell.", "The remaining notes are on the crystal's structure and ground state.", "The gap in r²SCAN is typically 20 to 30% too narrow, by our tests."], "values": {"refractive_index_at_long_wavelengths": 2.24, "electronic_permittivity": 5.03, "refractive_index_at_589_nm": 2.34, "refractive_index_at_589_nm_by_polarisation": {"along b": 2.31, "at 52° from c": 2.33, "at 35° from a": 2.37}, "birefringence_at_long_wavelengths": 0.06, "birefringence_at_589_nm": 0.058, "abbe_number": 18, "onset_of_direct_absorption_at_1_per_μm_eV": 3.77, "onset_above_band_gap_eV": 1.11, "onset_of_direct_absorption_at_10_per_μm_eV": 4.22, "direct_absorption_at_589_nm_per_μm": 0, "efficiency_of_an_ideal_solar_cell_0.5_μm_thick_by_direct_absorption_percent": 0.9}, "structure": {"cell": {"a": 6.511, "b": 6.645, "c": 8.015, "beta": 107.18}, "sites": [["Sr", "2e", 0.2481, 0.25, 0.4388], ["Y", "2e", 0.28, 0.25, 0.947], ["Al", "2e", 0.7407, 0.25, 0.8196], ["S", "2e", 0.9403, 0.25, 0.6399], ["S", "2e", 0.9482, 0.25, 0.0919], ["S", "4f", 0.4983, 0.0024, 0.2292]], "relaxed_in": "r²SCAN", "starting_structure": "a calculated one from the Alexandria database"}, "ground_state": {"method": "r²SCAN", "program": "dft", "energy_above_hull_meV_per_atom": 67, "magnetic_order": "none"}, "notes_on_the_results": {"notes": ["Every transition is moved up by 0.53 eV, which makes the least direct gap 2.86 eV, as in HSE06. The band gap in HSE06 is 2.66 eV, and without phonons nothing is absorbed between the two.", "The transition across r²SCAN's least direct gap, at the zone-boundary point k = (0.5, 0, 0), is forbidden or nearly so: its Kane energy 2|p|²/m is under 0.01 eV. The first transition at that point whose mean Kane energy is 1 eV or more lies 1.32 eV higher.", "Direct absorption that is under 1 per μm, but can still matter in a thick piece, begins at the least direct gap of 2.86 eV.", "Some polarisation reaches 1 per μm at 3.47 eV, and at 4.06 eV all of them do, a spread of 0.59 eV. The first polarisation lies along b and the last at 9° from a, 90° apart.", "Up to 10 eV, the mean ε₂, smoothed, has peaks of 5.8 at 5.1 eV and 8.6 at 6.8 eV.", "Sunlight (AM1.5G) offers 4.4 mA/cm² above the band gap of 2.66 eV, of which a film 500 nm thick on a mirror, with no reflection at its front, absorbs 0.4 by direct transitions. With only the radiative loss of a perfect absorber with that gap, a film's efficiency would be 0.9%."]}, "run_times": {"this_property": ["HSE06 single point with band energies (14 atoms, 30 k-points, bands at 3 k-points): 21 s on 16 vCPUs (AMD EPYC).", "r²SCAN single point with independent-particle optics, 2 runs (14 atoms, 60 k-points): 24 s (1 k-point for the optics, 45 empty bands) and 8.3 min (82 empty bands) on 4 vCPUs (AMD EPYC).", "Together these used 40 vCPU-minutes."]}}